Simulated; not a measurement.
{"formula": "NaCdNpBr6", "space_group": "P-31c", "property": "magnetic ordering temperature, exchange couplings and magnons", "method": {"name": "r²SCAN+U (U = 1 eV on Np) fit to collinear orders' energies, with a classical Monte Carlo", "program": "The DFT code and UppASD 6.0.2", "known_error": "Our tests had too few crystals with such spins to give its error."}, "notes": ["These values belong to the calculated collinear order, which may well not be the real one, and another order would have others.", "The couplings are from the energies of collinear orders, with the relaxed crystal held. 9 runs were made, in cells of up to 36 atoms. The k-meshes have 8 to 32 points.", "The remaining notes are on the crystal's structure and ground state.", "The ground state's moments on neptunium are the spins alone, without the orbital moments that spin–orbit coupling brings. The real moments on neptunium, and their order, may be quite different, or they may vanish.", "With spin–orbit coupling a gap in r²SCAN+U is usually too narrow, so it needn't be nearer the real one than the gap without.", "r²SCAN+U can choose the wrong magnetic order, or give one to a crystal that really has none."], "caution": "Some of these results are doubtful; see the notes after them.", "values": {"curie_temperature_K": null}, "structure": {"cell": {"a": 7.247, "c": 13.073}, "sites": [["Na", "2b", 0, 0, 0], ["Cd", "2c", "1/3", "2/3", 0.25], ["Np", "2d", "2/3", "1/3", 0.25], ["Br", "12i", 0.0138, 0.3544, 0.1279]], "relaxed_in": "r²SCAN+U (U = 1 eV on Np)", "starting_structure": "a calculated one from the Alexandria database"}, "ground_state": {"method": "r²SCAN+U", "program": "dft", "energy_above_hull_meV_per_atom": 40, "magnetic_order": "ferromagnetic", "kind_of_order_is_decided_in_this_method": false}, "notes_on_the_results": {"notes": ["Because of the f moments of Np, none of the figures below is given as a value.", "They are fitted to E = −Σ J e·e over pairs of unit vectors, so a positive J favours parallel spins. There are 2 couplings, out to 7.8 Å, which take in those of longer bonds. The fit misses the energies by 0.00 meV per spin, where those energies span 0.04 meV per spin. The spins are Np 4.0 μB, by the orders' net moments. Spin–orbit coupling is left out, and the functional describes the f moments of Np badly, so what follows may be far from the truth.", "No coupling reaches 0.01 meV, so its spins are as good as free, and there are no values.", "The remaining notes are on the crystal's structure and ground state.", "The magnetic order is undecided, since the lowest states are too close to rank with confidence. The spins lie 7.2 Å or more apart and hardly couple, so they would be paramagnetic at all but the lowest temperatures.", "The gap depends on the order: in r²SCAN+U and on the same k-points, another state, with opposed spins and no net moment, has a gap that is 0.05 eV wider."]}, "run_times": {"this_property": ["r²SCAN+U single point, 2 runs (18 atoms, 32 k-points, spin-polarised): 31 to 39 s each on 4 vCPUs (AMD EPYC).", "r²SCAN+U single point, 7 runs (36 atoms, spin-polarised): from 19 s (16 k-points) to 39 s (12 k-points) on 16 vCPUs (AMD EPYC), summing to 3.1 min.", "Together these used 55 vCPU-minutes."]}}